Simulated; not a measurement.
{"step": "SiCl2N(CH3)2* → N(CH3)2* + SiCl2*", "face": "CoSi₂(111)", "about": "Part of a network of reactions for the thermal atomic layer deposition of CoSi2 on itself. The slab was cut from the crystal at rev-vdW-DF2's lattice (a = 5.349 Å), and is 10.7 Å thick, with its lowest 50% of atoms held and Si outermost. In rev-vdW-DF2 it had the lowest surface energy of 18 endings of 9 low-index faces that aren't polar, each in its smallest cell, at chemical potentials midway between those of the film's equilibria with its two neighbouring solids. In rev-vdW-DF2's tests of this slab with Cl, CO and an adatom, a finer k-mesh than the energies' moved an energy of adsorption by up to 0.02 eV (1.6%), a wider cell (where the site was the same) by 0.01 eV (1.2%), and more held layers by 0.09 eV (7.5%), where the percentages are of those energies' mean size.", "method": "Plane-wave PAW DFT in our DFT code. rev-vdW-DF2 made the structures and vibrations, from starts that learned potentials proposed, and r²SCAN+rVV10, optB88-vdW and RPBE are single points on those structures. optB88-vdW is close kin to rev-vdW-DF2, so their agreement shows little, and RPBE has no dispersion, so it binds large fragments too weakly. A star marks what is adsorbed. Each fragment is alone in its cell on a clean face, where a film that grows is crowded and rough. Energies are electronic, with no zero-point energy unless they say so. The slab is Co36Si72, with its lowest 54 atoms held, in a cell of 1.12 nm² by 27.5 Å, with a dipole correction. Its k-mesh is 2×2 shifted for structures and 3×3 shifted for energies, which are extrapolated from a Gaussian smearing of 0.2 eV. Each energy had a search for lower electronic states. rev-vdW-DF2's also tested for a magnet, and the other methods have spin only where it found one. Wavenumbers are with the slab held still, so by the reduced mass the stretch of a bond to one of its atoms is too low, by up to about half where that atom is much the lighter. Reactants and products are each at their lowest found, and apart, from runs that aren't among those timed here. Atoms count as bonded within 1.22 times the sum of their covalent radii plus 0.1 Å, and hollows of different stacking aren't told apart.", "search": "The learned potential PET-MAD began 18 scans and 40 guesses with the bonds half made, and refined the lowest, which it also tried at 24 other places. Another learned potential climbed from 32 copies of the lowest tops. DFT tried 1 of the lowest paths, and a lower one may exist. Moves between sites and conformers are taken to be faster than the step. One calculator jumped between all these structures, which is the likely cause of any warning on its trajectory's energy.", "known_errors": ["Against 15 barriers of small molecules on Ru, Rh, Ir and NiAl, derived from measurements (three are those of functionals that match molecular beams, one of them RPBE), the mean absolute error was 0.41 eV (46% of the mean size) in rev-vdW-DF2, 0.50 (55%) in r²SCAN+rVV10, 0.35 (39%) in optB88-vdW and 0.16 (18%) in RPBE. On average rev-vdW-DF2 put the 7 from the gas 0.56 eV (77%) too low, the 5 splittings on the surface 0.29 eV (31%) too low and the 3 recombinations 0.28 eV (22%) too high. In rev-vdW-DF2, 29 differences between them of over 0.2 eV (0.87 on average) were 58% off, and 86% had the right sign. So rev-vdW-DF2 missed our pass mark (0.2 eV and 25%, with differences under 50% off and 85% right in sign). RPBE met it. Trends between faces are barely tested. No measured case had a halogen, a precursor or a large ligand, or was on Mo or a silicide.", "A random 162 steps were searched again on PET-MAD alone, about three times as hard and from another seed. In rev-vdW-DF2 its top was over 0.1 eV lower (about 14% of a typical barrier) in 24, and that much higher in 11. Only 10 of the lower ones were converged saddles that lead to the products, and those were at most 0.5 eV lower.", "As a test of the program alone, VASP made r²SCAN+rVV10 single points on the same structures for 1099 steps of smaller fragments without spin. Its barriers differed from our DFT code's by a mean 0.004 eV (0.6% of their mean size), and by at most 0.03."], "outcome": "The top is a saddle that was converged on DFT's forces, with a negative curvature along its mode. DFT relaxations from its two sides gave the structures before and after it. Those could stop at 0.05 eV/Å, so either may be a shelf and no true minimum.", "top_above_the_reactants_eV": {"rev-vdW-DF2": 0.78, "r²SCAN+rVV10": 0.83, "optB88-vdW": 0.75, "RPBE": 0.78, "range": "0.08 eV, 10% of their mean size (0.08 eV without RPBE)"}, "reaction_energy_eV": {"rev-vdW-DF2": 0.39, "r²SCAN+rVV10": 0.29, "optB88-vdW": 0.43, "RPBE": 0.32, "range": "0.14 eV, 39% of their mean size (0.14 eV without RPBE)", "signs": "agree"}, "rates": {"about": "By transition-state theory, at kT/h over the highest in free energy of the top and the two sides, with no tunnelling, diffusion or count of equivalent paths. Where two fragments meet, a constant is per site, and is to be multiplied by both coverages. The adsorbate's atoms vibrate harmonically on a rigid slab, with imaginary modes and those under 50 cm⁻¹ raised to that, which understates the entropy of what is loosely bound.", "°C": [200, 300, 400], "forward": {"rev-vdW-DF2_zero_point_change_to_the_top_eV": -0.05, "rev-vdW-DF2_prefactor_over_the_top_at_300_°C_per_s": "1.3e+13", "log10_rate_constant_per_s": {"rev-vdW-DF2": [5.3, 6.7, 7.7], "r²SCAN+rVV10": [4.8, 6.3, 7.4], "optB88-vdW": [5.6, 7.0, 7.9], "RPBE": [5.4, 6.8, 7.8], "range": [0.8, 0.7, 0.5], "range_without_RPBE": [0.8, 0.7, 0.5]}}, "backward": {"rev-vdW-DF2_zero_point_change_to_the_top_eV": -0.03, "rev-vdW-DF2_prefactor_over_the_top_at_300_°C_per_s": "4.8e+12", "log10_rate_constant_per_s": {"rev-vdW-DF2": [8.7, 9.5, 10.0], "r²SCAN+rVV10": [7.2, 8.2, 8.9], "optB88-vdW": [9.5, 10.0, 10.5], "RPBE": [8.1, 9.0, 9.5], "range": [2.3, 1.8, 1.6], "range_without_RPBE": [2.3, 1.8, 1.6]}}}, "in_rev-vdW-DF2": {"apart": {"SiCl2N(CH3)2*": "N to 1 Si; Si to 1 Co and 2 Si", "N(CH3)2*": "N to 1 Co and 1 Si", "SiCl2*": "Si to 1 Co and 1 Si"}, "along_the_path": {"before": {"eV_against_the_top_on_the_structures_mesh": -0.79, "parting_N5–Si10_Å": 1.9, "bonded": "N to 1 Si; Si to 1 Co and 2 Si"}, "top": {"eV_against_the_top_on_the_structures_mesh": 0.0, "parting_N5–Si10_Å": 2.9, "bonded": "N to 1 Si; Si to 1 Co and 2 Si"}, "after": {"eV_against_the_top_on_the_structures_mesh": -0.44, "parting_N5–Si10_Å": 3.55, "bonded": "N to 1 Co and 1 Si; Si to 1 Co and 1 Si"}}, "at_the_top": {"bonds_to_the_slab_Å": {"N5–Si(s)": [1.77], "Si10–Co(s)": [2.22], "Si10–Si(s)": [2.39, 2.88]}, "own_bonds_Å": {"C1–N5": 1.46, "N5–C6": 1.46, "Si10–Cl11": 2.08, "Si10–Cl12": 2.09}, "bader_charge_e": -0.62, "bader_charges_e": {"C1": 0.32, "N5": -1.38, "C6": 0.33, "Si10": 1.48, "Cl11": -0.73, "Cl12": -0.72}, "work_function_eV": {"clean": 5.15, "with_it": 4.82}, "d_band_centre_of_the_bonded_atoms_when_clean_eV": -1.26, "largest_move_of_a_slab_atom_Å": 0.25, "wavenumbers_cm-1": "91i 45 64 89 118 133 136 152 177 189 237 262 274 302 321 490 513 526 930 1034 1061 1106 1140 1227 1384 1406 1412 1424 1429 1451 2866 2883 2942 2952 3003 3013", "structure_Å": "C1 0.00 0.00 2.57; H2 -0.20 0.39 3.59; H3 0.33 -1.05 2.66; H4 -0.94 0.02 2.00; N5 1.02 0.82 1.93; C6 2.26 0.84 2.69; H7 2.04 1.04 3.75; H8 2.93 1.63 2.32; H9 2.79 -0.13 2.63; Si10 -0.77 3.08 1.67; Cl11 -2.27 2.69 3.06; Cl12 0.75 3.83 2.89; Si(s) 0.97 1.29 0.22; Co(s) -0.93 2.40 -0.44; Si(s) -1.03 4.78 0.01"}}, "run_times": ["a search for a fragment's poses with the learned potential PET-MAD (120 atoms): 697 s on 16 vCPUs (AMD EPYC).", "a search for a step's saddles with the learned potential PET-MAD (120 atoms): 1,098 s on 16 vCPUs (Intel Xeon).", "rev-vdW-DF2 search for a saddle and its ends in our DFT code, with the learned potential PET-MAD choosing the steps (120 atoms): 369 s on 16 vCPUs (AMD EPYC).", "rev-vdW-DF2 relaxation of a slab in our DFT code (108 atoms): 32 s on 16 vCPUs (AMD EPYC).", "rev-vdW-DF2 single point on a slab in our DFT code, with a search for lower electronic states, 3 runs (108 to 120 atoms): 19 to 637 s each on 16 vCPUs (AMD EPYC, Intel Xeon).", "r²SCAN+rVV10 single point on a slab in our DFT code, with a search for lower electronic states, 2 runs (108 to 120 atoms): 115 to 195 s each on 16 vCPUs (AMD EPYC).", "optB88-vdW single point on a slab in our DFT code, with a search for lower electronic states, 2 runs (108 to 120 atoms): 45 to 59 s each on 16 vCPUs (AMD EPYC).", "RPBE single point on a slab in our DFT code, with a search for lower electronic states, 2 runs (108 to 120 atoms): 34 to 60 s each on 16 vCPUs (AMD EPYC).", "searches for saddles and their ends with a learned potential, and not DFT (120 atoms): 27 s on one shared H100.", "rev-vdW-DF2 force constants of an adsorbate by finite differences in our DFT code, 2 runs (120 atoms): 588 to 964 s each on 16 vCPUs (AMD EPYC, Intel Xeon)."]}